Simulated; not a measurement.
{"material": "Fe₃Sn with Pb on 1 of 6 Sn sites", "family": "alloyed compounds of solder joints and wire bonds", "design": {"compound": "Fe3Sn", "pad_additive": "none", "pad_percent": 50, "solder_additive": "Pb", "solder_percent": 10}, "formula": "Fe18Sn5Pb", "started_from": "a measured structure of the plain compound (Svensk Kemisk Tidskrift 59, 165, 1947; Crystallography Open Database 1538363)", "space_group_of_that_start": "P6_3/mmc", "method": "r²SCAN, at 0 K, with the cell and atoms relaxed and without spin–orbit coupling", "check_against_measurements": {"summary": "For plain compounds the change of volume passed its check against diffraction, where differences between two missed by 1.6 percentage points (root mean square, 106 crystals), or 2.1 for those of Fe and Co (19). So did an additive's effect on it in alloys without Fe or Co, missing by 0.8 in 10 series. The heat was compared with calorimetry on 52 crystals, and on 11 additions, whose effects it missed by 3.7 kJ for each mole of atoms, against a bar of 2.5, and the energy above rivals is unchecked.", "properties": {"change of volume": {"bar": "missed, with an error in an additive's effect of 1.01 percentage points in alloys with Fe or Co, the only ones that missed, against a bar of 1 and 1.7 for predicting no change", "least_change_taken_as_resolved": "2.2 percentage points"}, "heat of reaction": {"bar": "missed, with an error in a change of 11 kJ for each mole of atoms, against a bar of 8 and 27 for predicting no change", "least_change_taken_as_resolved": "11.1 kJ/mol of atoms"}}}, "warnings": "The compound is in the lowest of the ordered structures that were tried, which isn't always the one that is known, and it may form only when hot or under pressure. Most measured compounds of Cu, Ni, Fe and Co give out more heat than is calculated, so a positive heat needn't mean that one doesn't form. The rivals are the elements and a list of binary compounds, calculated in the same way, with no solid solutions or ternary compounds. Phonons aren't tested.", "volume_change_on_forming_from_the_solid_elements_percent": -9.68, "heat_of_formation_kJ_per_mole_of_atoms": 7.23, "energy_above_its_rivals_kJ_per_mole_of_atoms": 7.23, "rivals_lowest_mixture_by_shares_of_the_atoms": {"Fe": 0.75, "Sn": 0.208, "Pb": 0.042}, "largest_move_of_an_atom_on_relaxing_angstrom": 0.05, "largest_strain_of_the_cells_shape_percent": 0.9, "passes_the_test_of_stability": true, "test_of_stability": "On relaxing, no atom moves by over 0.6 Å and the cell's shape strains by at most 12%. The crystal also lies at most 5 kJ for each mole of atoms above its rivals, or, if the compound without additives already lies above its own rivals, at most 5 kJ more than that.", "volume_cubic_angstrom_per_atom": 14.329, "density_g_per_cm3": 8.72, "structure_before_relaxing": {"cell_angstrom": [[4.5642, 2.6352, 4.2108], [-4.5642, 2.6352, 4.2108], [0.0, -5.2703, 4.2108]], "symbols": ["Fe", "Fe", "Fe", "Fe", "Fe", "Fe", "Pb", "Sn", "Fe", "Fe", "Fe", "Fe", "Fe", "Fe", "Sn", "Sn", "Fe", "Fe", "Fe", "Fe", "Fe", "Fe", "Sn", "Sn"], "fractional_positions": [[0.68233, 0.16667, 0.651], [0.48433, 0.66667, 0.849], [0.66667, 0.849, 0.48433], [0.5, 0.98433, 0.01567], [0.31767, 0.349, 0.83333], [0.849, 0.48433, 0.66667], [0.5, 0.5, 0.5], [0.66667, 0.33333, -0.0], [0.01567, 0.5, 0.98433], [0.81767, 0.0, 0.18233], [0.0, 0.18233, 0.81767], [0.83333, 0.31767, 0.349], [0.651, 0.68233, 0.16667], [0.18233, 0.81767, 0.0], [0.83333, 0.83333, 0.83333], [0.0, 0.66667, 0.33333], [0.349, 0.83333, 0.31767], [0.151, 0.33333, 0.51567], [0.33333, 0.51567, 0.151], [0.16667, 0.651, 0.68233], [0.98433, 0.01567, 0.5], [0.51567, 0.151, 0.33333], [0.16667, 0.16667, 0.16667], [0.33333, 0.0, 0.66667]]}, "structure_after_relaxing": {"cell_angstrom": [[4.7784, 2.7588, 4.348], [-4.7784, 2.7588, 4.348], [0.0, -5.5176, 4.348]], "symbols": ["Fe", "Fe", "Fe", "Fe", "Fe", "Fe", "Pb", "Sn", "Fe", "Fe", "Fe", "Fe", "Fe", "Fe", "Sn", "Sn", "Fe", "Fe", "Fe", "Fe", "Fe", "Fe", "Sn", "Sn"], "fractional_positions": [[0.68778, 0.16435, 0.65096], [0.48036, 0.67004, 0.8548], [0.67004, 0.8548, 0.48036], [0.5, 0.9865, 0.0135], [0.31222, 0.34904, 0.83565], [0.8548, 0.48036, 0.67004], [0.5, 0.5, 0.5], [0.66509, 0.33491, -0.0], [0.0135, 0.5, 0.9865], [0.82127, 0.0, 0.17873], [-0.0, 0.17873, 0.82127], [0.83565, 0.31222, 0.34904], [0.65096, 0.68778, 0.16435], [0.17873, 0.82127, -0.0], [0.83194, 0.83194, 0.83194], [-0.0, 0.66509, 0.33491], [0.34904, 0.83565, 0.31222], [0.1452, 0.32996, 0.51964], [0.32996, 0.51964, 0.1452], [0.16435, 0.65096, 0.68778], [0.9865, 0.0135, 0.5], [0.51964, 0.1452, 0.32996], [0.16806, 0.16806, 0.16806], [0.33491, 0.0, 0.66509]]}, "additives_sites": "One ordered arrangement, the lowest that the learned potential PET-MAD found on relaxing candidates. It also gave the starting volume.", "moments_from_a_parallel_start_bohr_magnetons": [2.79, 2.77, 2.77, 2.78, 2.79, 2.77, -0.07, -0.1, 2.78, 2.77, 2.77, 2.79, 2.79, 2.77, -0.1, -0.1, 2.79, 2.77, 2.77, 2.79, 2.78, 2.77, -0.1, -0.1], "unused_percentage": "Where the design's additive is \"none\", nothing is added, and the percentage beside it has no effect.", "run_times": ["search of arrangements with the learned potential PET-MAD (24 atoms): 22 s on 16 vCPUs (AMD EPYC).", "r²SCAN relaxation of the cell, 4 runs (24 atoms): 472 to 1,894 s each on 16 vCPUs (AMD EPYC, Intel Xeon)."]}